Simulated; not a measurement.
{"formula": "CaSn(BO3)2", "space_group": "R-3", "property": "point defect", "of": {"defect": "F on O's site"}, "method": {"name": "HSE06 supercell at one k-point, with the atoms held where r²SCAN left them after a search in PBEsol, and corrected for its size", "program": "VASP 6.6.1, with our DFT code for the band gap and the permittivities, and pydefect 0.10.1 for the correction"}, "notes": ["Charges from +1 to −1 were calculated, in a supercell of 80 atoms whose images lie 9.7 Å apart. There, at one mean-value k-point, away from Γ, VASP relaxed eleven defect structures with PBEsol, and then, with r²SCAN, the best at each charge that the defect held. A relaxation stops, often at its first step in the second functional, once it is predicted to gain under 4 meV more in the first or 8 meV in the second, and that gain is counted. One that runs out of steps may have up to 50 meV left. The size correction (after Kumagai and Oba) uses a static permittivity of 7.6 to 9.0 by axis.", "VASP then ran HSE06 on three of the defect's structures and on the perfect cell, with the atoms held. Those are the states that were stable in r²SCAN or might become so, and the hybrid hasn't tested any other charge. The valence-band top is the perfect cell's highest level, moved by r²SCAN's step from its k-point to the true top, and the gap of 5.9 eV is HSE06's by our DFT code. These values leave out spin–orbit coupling, which hardly changes the ground state's gap.", "Only the nearest neighbours are listed, so longer bonds may be left out.", "The remaining notes are on the crystal's structure and ground state.", "The gap in r²SCAN is typically 20 to 30% too narrow, by our tests."], "caution": "Some of these results are doubtful; see the notes after them.", "values": {"host_band_gap_eV": 5.88, "stable_charges": [1, -1], "transition_levels": [{"charges": "+1/-1", "above_valence_band_eV": 4.39, "below_conduction_band_eV": 1.49}]}, "structure": {"cell": {"a": 4.868, "c": 16.104}, "sites": [["Ca", "3a", 0, 0, 0], ["Sn", "3b", 0, 0, 0.5], ["B", "6c", 0, 0, 0.2396], ["O", "18f", 0.0292, 0.7331, 0.2419]], "relaxed_in": "r²SCAN", "starting_structure": "a measured one from the Crystallography Open Database"}, "ground_state": {"method": "r²SCAN", "program": "our DFT code", "energy_above_hull_meV_per_atom": 0, "magnetic_order": "none"}, "notes_on_the_results": {"notes": ["As the Fermi level rises through the gap, the defect's charge goes from +1 to −1. (+1/−1) lies 4.39 eV above the valence-band top and 1.49 eV below the conduction-band bottom. It takes more than one electron at once (negative U), and there the charge 0 lies 0.17 eV higher.", "Counting from the valence-band top, the study from r²SCAN's energies, in the same gap, has (+1/−1) at 4.37 eV.", "At a charge of +1, it has 1 B at 1.46 Å, where O had 1 B at 1.38 Å and 1 Sn at 2.06 Å (of which 1 Sn is now 2.36 Å away). At a charge of −1, it has 1 B at 1.39 Å, where O had 1 B at 1.38 Å and 1 Sn at 2.06 Å (of which 1 Sn is now 2.85 Å away), and lies 1.0 Å off the site.", "HSE06 often makes so wide a gap too narrow, by a few tenths of an eV or, in the widest, by over 2 eV, so levels may lie further from one edge or both than is given, and one just inside the true gap may be missed."], "on_the_method": {"known_error": "Twenty donors' levels were 0.13 eV from measured ones on average, but the eight deeper than 0.1 eV were 0.3 off and the worst 1.2."}}, "run_times": {"this_property": ["Our DFT code, r²SCAN single point (10 atoms, 98 k-points): 6 s on 4 vCPUs (AMD EPYC).", "Our DFT code, HSE06 single point (10 atoms, 4×4×4 k-mesh): 11 s on 16 vCPUs (AMD EPYC).", "Our DFT code, r²SCAN single point with band energies (10 atoms, 196 k-points, bands at 4 k-points): 8 s on 4 vCPUs (AMD EPYC).", "Our DFT code, r²SCAN DFPT Γ-point phonons, permittivity and Born charges with their ground state (10 atoms, 98 k-points, further k-points of its own for the field's response): 12 s on 16 vCPUs (AMD EPYC).", "pydefect, finite-size charge corrections, 12 runs: 2 to 3 s each on 4 vCPUs, summing to 28 s.", "Its runs, timed or not, include those on the perfect crystal, and the semilocal search for the defect's structures."]}}